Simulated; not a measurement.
{"formula": "TbFe5P3", "space_group": "Pnma", "property": "Bader charges", "method": {"name": "r²SCAN, with Bader's analysis of the density", "program": "our DFT code", "known_error": "In our tests on ten compounds of lanthanides with 4f in the core, our DFT code's charge on the lanthanide was 0.03 to 0.08 e higher than VASP's, and no other element's differed by more."}, "notes": ["Sites are numbered by element in the order of the structure's list, and are given only where an element's atoms differ by 0.05 e or more.", "A Bader charge is not an oxidation state: in a salt it's usually smaller, and in an alloy it also counts how the atoms share the space.", "Our own script averages the atoms' charges, and gives any maximum of the density on a bond between two like atoms of a non-metal or metalloid to those atoms.", "Electrons between the atoms, as in an electride, count as an atom's unless the density has a maximum there.", "The remaining notes are on the crystal's structure and ground state.", "Tb is calculated as trivalent, with its 4f electrons held in the core, so their moment and levels are left out. Its PAW file is pslibrary's, regenerated with an added f projector that was set by agreement with VASP.", "r²SCAN puts the magnetic metals Cr, Fe and Co too low in energy beside many of their compounds, so one that has been made can seem unstable, most of all where that element is among its competing phases.", "r²SCAN can give a metal moments that are too large, or that the real one lacks, and can choose the wrong order."], "structure": {"cell": {"a": 12.294, "b": 3.631, "c": 10.752}, "sites": [["Tb", "4c", 0.2078, 0.25, 0.0874], ["Fe", "4c", 0.1829, 0.25, 0.7897], ["Fe", "4c", 0.1899, 0.25, 0.3805], ["Fe", "4c", 0.4353, 0.25, 0.9636], ["Fe", "4c", 0.4764, 0.25, 0.2201], ["Fe", "4c", 0.4966, 0.25, 0.5895], ["P", "4c", 0.1155, 0.25, 0.5879], ["P", "4c", 0.3786, 0.25, 0.7632], ["P", "4c", 0.3799, 0.25, 0.4115]], "relaxed_in": "r²SCAN", "starting_structure": "a calculated one from the Materials Project"}, "values": {"mean_charges_e": {"Tb": 1.56, "Fe": 0.42, "P": -1.22}, "charges_of_unlike_sites_e": {"Fe1": 0.37, "Fe2": 0.34, "Fe3": 0.34, "Fe4": 0.67, "Fe5": 0.36, "P1": -1.18, "P2": -1.2, "P3": -1.27}, "mean_basin_volumes_Å3": {"Tb": 14.9, "Fe": 11.0, "P": 16.7}}, "ground_state": {"method": "r²SCAN", "program": "our DFT code", "energy_above_hull_meV_per_atom": 16, "magnetic_order_without_4f_moments": "antiferromagnetic"}, "run_times": {"this_property": ["Our DFT code, r²SCAN single point with Bader charges (36 atoms, 180 k-points, spin-polarised): 4.6 min on 16 vCPUs (Intel Xeon)."]}}